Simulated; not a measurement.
{"formula": "Pb2V3O9", "space_group": "Cc", "property": "Bader charges", "method": {"name": "r²SCAN+U (U = 1 eV on V), with Bader's analysis of the density", "program": "our DFT code", "known_error": "In our tests on over 100 crystals, our DFT code's and VASP's mean charges of an element differed by 0.01 e in the median, and by about 0.3 e at most, in perchlorates, where our DFT code's match a calculation with all the electrons."}, "notes": ["Sites are numbered by element in the order of the structure's list, and are given only where an element's atoms differ by 0.05 e or more.", "A Bader charge is not an oxidation state: in a salt it's usually smaller, and in an alloy it also counts how the atoms share the space.", "Our own script averages the atoms' charges, and gives any maximum of the density on a bond between two like atoms of a non-metal or metalloid to those atoms.", "The values leave out spin–orbit coupling.", "The remaining notes are on the crystal's structure and ground state.", "r²SCAN+U can choose the wrong magnetic order, or give one to a crystal that really has none.", "A U can give moments to a compound with one d electron that really has none, as it does the metal SrVO₃, and VO₂, whose ions really pair."], "structure": {"cell": {"a": 7.636, "b": 16.373, "c": 7.039, "beta": 119.46}, "sites": [["Pb", "4a", 0.0112, 0.0473, 0.0304], ["Pb", "4a", 0, 0.3795, 0.5], ["V", "4a", 0.0477, 0.4197, 0.0172], ["V", "4a", 0.3284, 0.2554, 0.2998], ["V", "4a", 0.537, 0.3388, 1.0073], ["O", "4a", 0.1499, 0.0974, 0.7269], ["O", "4a", 0.2064, 0.4789, 0.9799], ["O", "4a", 0.1873, 0.3613, 0.2534], ["O", "4a", 0.2067, 0.2203, 0.4773], ["O", "4a", 0.3786, 0.275, 0.0497], ["O", "4a", 0.3898, 0.0179, 0.5479], ["O", "4a", 0.4067, 0.1412, 0.2843], ["O", "4a", 0.4166, 0.4003, 0.7841], ["O", "4a", 0.5408, 0.2868, 0.5082]], "relaxed_in": "r²SCAN+U (U = 1 eV on V)", "starting_structure": "a measured one from the Crystallography Open Database"}, "values": {"mean_charges_e": {"Pb": 1.53, "V": 2.25, "O": -1.09}, "charges_of_unlike_sites_e": {"V1": 2.26, "V2": 2.21, "V3": 2.27, "O1": -1.09, "O2": -1.05, "O3": -1.16, "O4": -1.11, "O5": -1.12, "O6": -1.04, "O7": -1.16, "O8": -1.09, "O9": -0.97}, "mean_basin_volumes_Å3": {"Pb": 20.8, "V": 7.3, "O": 14.2}}, "ground_state": {"method": "r²SCAN+U", "program": "our DFT code", "energy_above_hull_meV_per_atom": 5, "magnetic_order": "antiferromagnetic"}, "run_times": {"this_property": ["Our DFT code, r²SCAN+U single point with Bader charges (56 atoms, 64 k-points, spin-polarised): 11 min on 16 vCPUs (AMD EPYC)."]}}